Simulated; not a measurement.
{"formula": "Tl2TcCl4F2", "space_group": "C2/m", "property": "band gap", "method": {"name": "HSE06, without phonons or spin–orbit coupling", "program": "dft", "known_error": "In our one test on a magnet of a 4d or 5d metal HSE06's gap was about 2 eV wider than the measured one, and in 44 magnetic insulators of 3d metals it missed by 0.7 eV on average."}, "notes": ["Whether the gap is direct is judged in the zone of the magnetic cell, which is twice as large as the crystal's primitive cell and folds its bands.", "Excitations within a partly filled d shell can absorb light far below this gap.", "Spin–orbit coupling, which is left out, may change this gap.", "The remaining notes are on the crystal's structure and ground state.", "r²SCAN+rVV10 can choose the wrong magnetic order, or give one to a crystal that really has none."], "structure": {"cell": {"a": 10.965, "b": 6.82, "c": 5.514, "beta": 100.73}, "sites": [["Tl", "4i", 0.3287, 0, 0.6854], ["Tc", "2a", 0, 0, 0], ["Cl", "8j", 0.0976, 0.2462, 0.8036], ["F", "4i", 0.1412, 0, 0.2701]], "relaxed_in": "r²SCAN+rVV10", "starting_structure": "a calculated one from the Alexandria database"}, "values": {"band_gap_eV": 2.75, "gap_type": "indirect", "least_direct_gap_eV": 2.93, "band_gap_with_spin_orbit_eV": null}, "ground_state": {"method": "r²SCAN+rVV10", "program": "dft", "energy_above_hull_meV_per_atom": 30, "band_gap_eV": 1.69, "band_gap_with_spin_orbit_eV": 1.67, "magnetic_order": "antiferromagnetic"}, "notes_on_the_results": {"notes": ["HSE06 with spin–orbit coupling isn't set up here for magnets. The change that the coupling makes in r²SCAN+rVV10 would leave a gap of 2.73 eV, but what it does to this partly filled shell there needn't hold in HSE06."]}, "run_times": {"this_property": ["HSE06 single point with band energies (18 atoms, 18 k-points, bands at 4 k-points, spin-polarised): 20 s on 16 vCPUs (AMD EPYC)."]}}